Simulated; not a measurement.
{"formula": "La3ONS2", "space_group": "C2/m", "property": "point defect", "of": {"defect": "P on S's site", "site": ["S", "4i", 0.369, 0, 0.5235]}, "method": {"name": "DD-RSH-CAM supercell at one k-point, with the atoms held where r²SCAN left them after a search in PBEsol, and corrected for its size", "program": "VASP 6.6.1, with our DFT code for the band gap and the permittivities, and pydefect 0.10.1 for the correction", "known_error": "Four deep acceptors' levels were 0.4 to 1.2 eV deeper than measured."}, "notes": ["Each charge's spin was chosen at a k-point that splits degenerate levels, and in PBEsol unless another came close there, so a higher one may be the true one. Only the nearest neighbours are listed, so longer bonds may be left out.", "The remaining notes are on the crystal's structure and ground state.", "The gap in r²SCAN is typically 20 to 30% too narrow, by our tests."], "caution": "Some of these results are doubtful; see the notes after them.", "structure": {"cell": {"a": 15.88, "b": 4.091, "c": 10.07, "beta": 97.78}, "sites": [["La", "4i", 0.0447, 0, 0.2696], ["La", "4i", 0.2014, 0, 0.6706], ["La", "4i", 0.3854, 0, 0.0481], ["O", "4i", 0.4663, 0, 0.8565], ["N", "4i", 0.1013, 0, 0.8105], ["S", "4i", 0.2108, 0, 0.1552], ["S", "4i", 0.369, 0, 0.5235]], "relaxed_in": "r²SCAN", "starting_structure": "a calculated one, made by putting other elements into a structure from the Materials Project or the Crystallography Open Database and relaxing it with the learned potential PET-OMat"}, "values": {"host_band_gap_eV": 3.42, "stable_charges": [3, 2, 1, -1], "transition_levels": [{"charges": "+3/+2", "above_valence_band_eV": 0.52, "below_conduction_band_eV": 2.9}, {"charges": "+2/+1", "above_valence_band_eV": 0.78, "below_conduction_band_eV": 2.64}, {"charges": "+1/-1", "above_valence_band_eV": 1.59, "below_conduction_band_eV": 1.83}]}, "ground_state": {"method": "r²SCAN", "program": "our DFT code", "energy_above_hull_meV_per_atom": 4, "magnetic_order": "none"}, "notes_on_the_results": {"notes": ["Charges from +3 to −1 were calculated, in a supercell of 56 atoms whose images lie 10.0 Å apart. There, at one mean-value k-point, away from Γ, VASP relaxed 18 defect structures with PBEsol, and then, with r²SCAN, the best at each charge that the defect held. A relaxation stops, often at its first step in the second functional, once it is predicted to gain under 4 meV more in the first or 8 meV in the second, and that gain is counted. One that runs out of steps may have up to 50 meV left. The size correction (after Kumagai and Oba) uses a static permittivity of 15.0 to 19.7 by axis. Of two sites it is on the one that is lowest at a charge of −1, by 0.06 eV in PBEsol. Its other charges were started only there, and on another site its levels may differ.", "VASP then ran DD-RSH-CAM on six of the defect's structures and on the perfect cell, with the atoms held. Those are the states that were stable in r²SCAN or might become so, and the hybrid hasn't tested any other charge. The valence-band top is the perfect cell's highest level, moved by r²SCAN's step from its k-point to the true top, and the gap of 3.4 eV is DD-RSH-CAM's by our DFT code. DD-RSH-CAM's share of exact exchange falls from 100% at short range to 18% at long range, which is the inverse of the crystal's electronic permittivity, and is half way between at 0.4 Å.", "As the Fermi level rises through the gap, the defect's charge goes from +3 to +2, then +1, then −1. (+3/+2) lies 0.52 eV above the valence-band top and 2.90 eV below the conduction-band bottom. (+2/+1) lies 0.78 eV above the valence-band top and 2.64 eV below the conduction-band bottom. (+1/−1) lies 1.59 eV above the valence-band top and 1.83 eV below the conduction-band bottom. It takes more than one electron at once (negative U), and there the charge 0 lies 0.10 eV higher.", "Counting from the valence-band top, the study from r²SCAN's energies, in HSE06's gap of 2.9 eV, has (+3/+2) at 0.16 eV; (+2/+1) at 0.59 eV; (+1/−1) at 1.24 eV. That puts (+3/+2) 2.77 eV, (+2/+1) 2.34 eV and (+1/−1) 1.69 eV below HSE06's conduction-band bottom.", "At a charge of −1, it has 5 La at 2.92 to 3.28 Å and 1 O at 3.54 Å, where S had 5 La at 2.94 to 3.22 Å and 1 O at 3.50 Å. At a charge of +1, it has 1 S at 2.23 Å and 2 La at 3.22 Å, where S had 5 La at 2.94 to 3.22 Å and 1 O at 3.50 Å (of which 3 La are now 3.24 to 4.57 Å away and 1 O is now 3.72 Å away), and lies 1.3 Å off the site, and one S atom has moved 0.9 Å towards the defect's site. At a charge of +2, with one unpaired electron and 57% of the atoms' spin on one P and one N, it has 1 S at 2.14 Å and 1 La at 3.28 Å, where S had 5 La at 2.94 to 3.22 Å and 1 O at 3.50 Å (of which 4 La are now 3.22 to 4.54 Å away and 1 O is now 3.73 Å away), and lies 1.2 Å off the site, and one S atom has moved 1.1 Å towards the defect's site. At a charge of +3, with two unpaired electrons and 75% of the atoms' spin on two N and one P, it has 1 S at 2.08 Å, where S had 5 La at 2.94 to 3.22 Å and 1 O at 3.50 Å (of which 5 La are now 3.21 to 4.64 Å away and 1 O is now 3.93 Å away), and lies 1.3 Å off the site, and one S atom has moved 1.2 Å towards the defect's site.", "Much of the conduction-band bottom lies on La, whose 4f levels r²SCAN misplaces, so the defect's levels are less sure than usual.", "In r²SCAN another spin lay about as low at a charge of +3. The hybrid wasn't run with that spin, so such a charge may be more stable than it seems here.", "In the study in r²SCAN, the last hole at a charge of +3 is bound hardly more deeply, if at all, than one that traps itself in the perfect crystal, which gains 0.29 eV with its self-interaction avoided. So it may belong or pass to the host, and that charge may not be stable. In our tests on nine oxides of Zn, Cd or main-group metals, DD-RSH-CAM's gap was always wider than the measured one, by 0.7 eV on average. So this gap may be too wide, and levels may lie nearer one edge or both than is given."]}, "run_times": {"this_property": ["Our DFT code, r²SCAN DFPT permittivity and Born charges with their ground state (14 atoms, 60 k-points, further k-points of its own for the field's response): 32 s on 16 vCPUs (AMD EPYC).", "Our DFT code, RPA@r²SCAN dielectric matrix at one q-point with its ground state (14 atoms, 3 k-points, 1,352 empty bands, 150 eV screening cutoff): 25 s on 16 vCPUs (Intel Xeon).", "Our DFT code, DD-RSH-CAM single point (14 atoms, 36 k-points): 2.2 min on 16 vCPUs (Intel Xeon).", "Our DFT code, DD-RSH-CAM's screened stand-in single point with band energies (14 atoms, 36 k-points, bands at 3 k-points): 3.1 min on 16 vCPUs (Intel Xeon).", "Our DFT code, r²SCAN single point (14 atoms, 36 k-points): 15 s on 4 vCPUs (Intel Xeon).", "Our DFT code, HSE06 single point with band energies (14 atoms, 36 k-points, bands at 3 k-points): 3.4 min on 16 vCPUs (Intel Xeon).", "Our DFT code, r²SCAN single point with band energies (14 atoms, 60 k-points, bands at 4 k-points): 25 s on 4 vCPUs (Intel Xeon).", "Our DFT code, r²SCAN DFPT Γ-point phonons, permittivity and Born charges with their ground state (14 atoms, 60 k-points, further k-points of its own for the field's response): 52 s on 16 vCPUs (AMD EPYC).", "pydefect, finite-size charge corrections, 31 runs: 2 to 4 s each on 4 vCPUs, summing to 71 s.", "Its runs, timed or not, include those on the perfect crystal, and the semilocal search for the defect's structures."]}}